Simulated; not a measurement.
{"formula": "HfIr2Pt", "space_group": "P4/mmm", "property": "relaxed structure and formation energy", "method": {"name": "r²SCAN", "program": "dft", "known_error": "On alloys and other crystals with few anions or none in our tests, it missed measured formation enthalpies by 0.05 eV per atom and volumes by 1.5% on average. Its competing phases and elements may have used any of our builds. Put on one zero, their energies agreed within 0.13 meV per atom in nine of ten, but about one magnetic run in fifty ended in another state."}, "notes": ["A learned potential took the relaxation's first steps, and DFT finished it. No distortion of lower symmetry was looked for, except any that an order of spins or orbitals brings, so the crystal may be unstable against one.", "The values with spin–orbit coupling rest on a further run, with no atom moved. All the others leave it out.", "The hull is built from a list of measured and predicted phases of these elements, in the same method. Most of those were relaxed by a learned potential and then loosely by DFT, which in a few left the potential's cell as it was.", "In our tests the cohesive energies of 22 transition metals missed by 0.4 eV per atom on average, and a compound carries its elements' errors in proportion.", "The states at the Fermi level are averaged over about 0.1 eV.", "The formation energy is relative to hcp Hf, fcc Ir and fcc Pt.", "Our list of phases has no other structure of this formula, so none was compared."], "values": {"formation_energy_eV_per_atom": -0.945, "energy_above_hull_meV_per_atom": 9, "cohesive_energy_eV_per_atom": 7.52, "band_gap_eV": 0.0, "states_at_fermi_level_per_eV_per_atom": 0.4, "unenhanced_sommerfeld_coefficient_mJ_per_K2_per_mol_of_atoms": 0.94, "density_g_per_cm3": 20.3, "volume_Å3_per_atom": 15.5, "magnetic_order": "none", "formation_energy_with_spin_orbit_eV_per_atom": -0.936, "band_gap_with_spin_orbit_eV": 0.0, "states_at_fermi_level_with_spin_orbit_per_eV_per_atom": 0.4, "dimensions_of_bonding": 3, "is_polar": false, "nearest_neighbours_Å": {"Hf–Ir": 2.79, "Ir–Pt": 2.79}, "neighbours": {"Hf": "8 Ir at 2.79 Å and 4 Pt at 2.82 Å [cuboctahedron]", "Ir": "4 Hf at 2.79 Å, 4 Pt at 2.79 Å and 4 Ir at 2.82 Å [cuboctahedron]", "Pt": "8 Ir at 2.79 Å and 4 Hf at 2.82 Å [cuboctahedron]"}, "shortest_distances_of_other_pairs_Å": {"Hf–Hf": 3.91, "Pt–Pt": 3.91}, "lowest_mixture_of_other_formulas": [{"formula": "Hf4Ir9Pt3", "space_group": "Pmm2", "share_of_atoms": 0.889, "formation_energy_eV_per_atom": -0.93, "structure_is_from": "our own calculations"}, {"formula": "HfPt3", "space_group": "P6_3/mmc", "share_of_atoms": 0.111, "formation_energy_eV_per_atom": -1.15, "structure_is_from": "the Materials Project"}], "energy_above_that_mixture_meV_per_atom": 9}, "structure": {"cell": {"a": 3.984, "c": 3.906}, "sites": [["Hf", "1a", 0, 0, 0], ["Ir", "2e", 0, 0.5, 0.5], ["Pt", "1c", 0.5, 0.5, 0]], "relaxed_in": "r²SCAN", "before_relaxation": {"source": "a calculated one from the Alexandria database", "space_group": "P4/mmm", "cell": {"a": 4.005, "c": 3.932}, "sites": [["Hf", "1a", 0, 0, 0], ["Ir", "2e", 0, 0.5, 0.5], ["Pt", "1c", 0.5, 0.5, 0]]}}, "notes_on_the_results": {"notes": ["The relaxed crystal is itself among the listed phases, one from Alexandria.", "No lower state came from starting with parallel spins."]}, "run_times": {"relaxation_and_ground_state": ["The learned potential PET-MAD, first guess at the structure, which DFT may not use (4 atoms): 13 s on 4 vCPUs (AMD EPYC).", "r²SCAN single point, 4 runs (4 atoms): from 7 s (128 k-points, spin-polarised) to 10 s (490 k-points, spin-polarised, light settings) on 4 vCPUs (AMD EPYC), summing to 33 s.", "r²SCAN relaxation (4 atoms, 588 k-points, 4 steps): 9 s on 4 vCPUs (AMD EPYC).", "r²SCAN relaxation (4 atoms, 3,380 k-points, 4 steps): 11 s on 16 vCPUs (AMD EPYC).", "r²SCAN single point with band energies (4 atoms, 686 k-points, bands at 307 k-points): 16 s on 4 vCPUs (AMD EPYC).", "r²SCAN single point with density of states (4 atoms, 2,304 k-points): 17 s on 4 vCPUs (AMD EPYC).", "r²SCAN+SOC single point with density of states (4 atoms, 2,304 k-points): 18 s on 16 vCPUs (AMD EPYC).", "Together these used 14 vCPU-minutes."]}}